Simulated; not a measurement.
{"formula": "Pd4Zn2GaGe", "space_group": "P4/mmm", "property": "relaxed structure and formation energy", "method": {"name": "r²SCAN", "program": "dft", "known_error": "On alloys and other crystals with few anions or none in our tests, it missed measured formation enthalpies by 0.05 eV per atom and volumes by 1.5% on average. Its competing phases and elements may have used any of our builds. Put on one zero, their energies agreed within 0.13 meV per atom in nine of ten, but about one magnetic run in fifty ended in another state."}, "notes": ["A learned potential took the relaxation's first steps, and DFT finished it. No distortion of lower symmetry was looked for, except any that an order of spins or orbitals brings, so the crystal may be unstable against one.", "The hull is built from a list of measured and predicted phases of these elements, in the same method. Most of those were relaxed by a learned potential and then loosely by DFT, which in a few left the potential's cell as it was.", "In our tests the cohesive energies of 22 transition metals missed by 0.4 eV per atom on average, and a compound carries its elements' errors in proportion.", "The states at the Fermi level are averaged over about 0.1 eV.", "A label such as Zn1 counts that element's sites, in the structure's order.", "The formation energy is relative to fcc Pd (ferromagnetic in r²SCAN, unlike the real metal; the moments lower that metal by about 10 meV per Pd atom), hcp Zn, α-Ga and diamond Ge.", "Our list of phases has no other structure of this formula, so none was compared."], "values": {"formation_energy_eV_per_atom": -0.491, "energy_above_hull_meV_per_atom": 76, "cohesive_energy_eV_per_atom": 3.75, "band_gap_eV": 0.0, "states_at_fermi_level_per_eV_per_atom": 0.4, "unenhanced_sommerfeld_coefficient_mJ_per_K2_per_mol_of_atoms": 0.93, "density_g_per_cm3": 10.12, "volume_Å3_per_atom": 14.33, "magnetic_order": "none", "dimensions_of_bonding": 3, "is_polar": false, "nearest_neighbours_Å": {"Pd–Ga": 2.65, "Pd–Ge": 2.65, "Pd–Zn": 2.65}, "neighbours": {"Pd": "4 Zn at 2.65 Å, 2 Ge at 2.65 Å, 2 Ga at 2.65 Å and 6 Pd (1 at 3.05 and 5 at 3.06 Å)", "Zn1": "8 Pd at 2.65 Å, 2 Ga at 3.05 Å and 4 Ge at 3.06 Å", "Zn2": "8 Pd at 2.65 Å, 2 Ge at 3.05 Å and 4 Ga at 3.06 Å", "Ga": "8 Pd at 2.65 Å and 6 Zn (2 at 3.05 and 4 at 3.06 Å)", "Ge": "8 Pd at 2.65 Å and 6 Zn (2 at 3.05 and 4 at 3.06 Å)"}, "lowest_mixture_of_other_formulas": [{"formula": "PdZn", "space_group": "P4/mmm", "share_of_atoms": 0.5, "formation_energy_eV_per_atom": -0.596, "structure_is_from": "the Materials Project"}, {"formula": "PdGa", "space_group": "P2_13", "share_of_atoms": 0.25, "formation_energy_eV_per_atom": -0.656, "structure_is_from": "the Materials Project"}, {"formula": "PdGe", "space_group": "Pnma", "share_of_atoms": 0.25, "formation_energy_eV_per_atom": -0.418, "structure_is_from": "the Materials Project"}], "energy_above_that_mixture_meV_per_atom": 76}, "structure": {"cell": {"a": 4.334, "c": 6.104}, "sites": [["Pd", "4i", 0, 0.5, 0.2495], ["Zn", "1a", 0, 0, 0], ["Zn", "1d", 0.5, 0.5, 0.5], ["Ga", "1b", 0, 0, 0.5], ["Ge", "1c", 0.5, 0.5, 0]], "relaxed_in": "r²SCAN", "before_relaxation": {"source": "a calculated one from the Open Quantum Materials Database", "space_group": "P4/mmm", "cell": {"a": 4.387, "c": 6.191}, "sites": [["Pd", "4i", 0, 0.5, 0.2482], ["Zn", "1a", 0, 0, 0], ["Zn", "1d", 0.5, 0.5, 0.5], ["Ga", "1b", 0, 0, 0.5], ["Ge", "1c", 0.5, 0.5, 0]]}}, "notes_on_the_results": {"notes": ["No lower state came from starting with parallel spins."]}, "run_times": {"relaxation_and_ground_state": ["The learned potential PET-MAD, first guess at the structure, which DFT may not use (8 atoms): 11 s on 4 vCPUs (AMD EPYC).", "r²SCAN single point, 5 runs (8 atoms): from 11 s (256 k-points, light settings) to 20 s (768 k-points) on 4 vCPUs (Intel Xeon), summing to 81 s.", "r²SCAN relaxation (8 atoms, 360 k-points, 8 steps): 23 s on 4 vCPUs (Intel Xeon).", "r²SCAN single point with band energies (8 atoms, 392 k-points, bands at 186 k-points): 16 s on 4 vCPUs (AMD EPYC).", "Together these used 8.7 vCPU-minutes."]}}